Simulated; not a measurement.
{"material": "amorphous SiO₂/largely crystalline HfO₂ with an oxide layer of 75% Tl and 25% Lu", "family": "dipole layers between amorphous silica and largely crystalline hafnia", "design": {"dopant": "Tl", "codopant": "Lu", "share": 25}, "added_cations_1e14_per_cm2": {"Lu": 1.81, "Tl": 5.44}, "method": "Learned potentials made this structure. NEP89 quenched the two films, and PET-MAD relaxed them, and then, with every mass set to 25 u, melted the middle of the stack at 5000 K, held it at 3200 K for 4.5 ps, cooled it to 1400 K in 9 ps and then to 100 K, and relaxed it. r²SCAN at 500 eV (PAW, Γ point, dipole correction) then relaxed it for up to 12 steps, towards 0.12 eV/Å. Atoms tagged 0 stayed where the potentials put them, and those tagged 2 moved as one body. The undoped stacks' and crystalline oxides' values were calculated beforehand in the DFT code, with the same PAW files. A threshold shift is the vacuum step of a blank, which is the same stack with a layer of HfO₂, less this stack's.", "check_against_measurements": "This method missed its check: for six elements, differences between mean shifts were 0.32 V off, where 0.25 was allowed and predicting no change gives 0.44. That supports a large change's direction, and not its size. The other quantities are unchecked. No measured shift was compared for Lu. No measured shift was compared for Tl.", "limits": "There is no silicon channel, gate metal or fixed charge, and the layer was put at the interface by hand. The potentials have no explicit long-range electrostatics. PET-MAD's energies favour large dipoles more than r²SCAN's do, so it probably exaggerates differences between layers. The slab's free faces can set its gap. The melt's height is fixed by an assumed volume for each oxide, which the added thickness mostly repeats.", "note": "This is one small glass. Its step scatters from glass to glass by 0.6 to 1.2 V, depending on the layer, so only the mean of many is a prediction. A state's shares are as the DFT code divides it among the atoms, and another division would give other shares.", "zero_of_the_shifts": "The blank only adds HfO₂ to HfO₂, which should shift nothing, yet its vacuum step lies 0.26 ± 0.05 V from that of the stack with no layer, for an unknown cause. So the zero of these shifts is unsure by about that much, and those from the blank were mostly more negative than the measured ones.", "threshold_shift_of_all_cells_V": {"mean": -0.872, "standard_error": 0.071, "cells": 125, "mean_from_the_stack_with_no_layer": -0.607}, "r2SCAN": {"vacuum_step_hafnia_less_silica_eV": -1.216, "slab_gap_eV": 3.577, "highest_filled_state_shares": {"Si": 0.02, "O": 0.67, "Hf": 0.01, "Tl": 0.28, "Lu": 0.01}, "lowest_empty_state_shares": {"Si": 0.01, "O": 0.28, "Hf": 0.02, "Tl": 0.68, "Lu": 0.0}, "threshold_shift_V": 0.365, "largest_force_left_eV_per_angstrom": 0.148, "dopants": {"Lu": {"effective_coordination_number": 4.76, "oxygen_bond_angstrom": 2.195, "share_of_its_oxygens_on_Si": 0.56, "share_of_its_oxygens_on_Hf": 0.44}, "Tl": {"effective_coordination_number": 2.85, "oxygen_bond_angstrom": 2.639, "share_of_its_oxygens_on_Si": 0.69, "share_of_its_oxygens_on_Hf": 0.44}}, "Si_O_Si_bridges": 43, "oxygens_on_one_Si": 10, "O_O_bonds": 0}, "structure_from_the_learned_potentials": {"cell_angstrom": [10.5, 10.5, 29.0], "elements": "Si O Si O O O O O O Si O O O O Si Si O Si O Si O O O O Si O Si Si O O Si O O Si Si Si O O O Si O Si O O O Si Si Si Si O O O O O O O O O O O Si Si O O Si O O Si O O O O O O O Hf Hf O O Hf O O O Hf O O Hf O Hf O O Hf O Hf O O Hf Hf O O Hf O O Hf O O O O Hf Hf Hf O O O O O Hf O Hf O O O O O O O O Hf Hf O O O Hf Hf Hf O O O O O O Hf Hf O Tl O Tl O Lu O Tl O O Tl O Tl Tl Lu", "tags": "00010100001101010001111001111001111101100101001000011001000111011110001111212111112121212121211111221211212122221112212222211211122122121222122211111111111111", "positions_angstrom": [[9.522, 5.212, 6.418], [1.116, 10.161, 7.629], [8.882, 2.516, 6.412], [2.415, 9.186, 11.423], [2.77, 6.05, 5.586], [8.105, 4.148, 12.714], [8.828, 3.955, 5.635], [6.67, 3.954, 8.984], [2.35, 8.626, 5.704], [1.227, 9.735, 6.039], [9.466, 6.215, 11.971], [8.979, 8.442, 13.754], [7.623, 1.512, 6.145], [4.406, 8.424, 9.934], [9.323, 7.994, 6.358], [3.399, 4.442, 9.148], [2.025, 3.406, 5.324], [4.542, 7.228, 8.869], [2.175, 1.933, 7.374], [3.607, 9.749, 10.446], [6.2, 2.138, 10.941], [0.894, 1.857, 9.638], [2.29, 2.283, 11.889], [5.944, 7.46, 8.05], [6.15, 8.318, 6.67], [4.712, 0.042, 11.298], [9.851, 7.201, 13.223], [10.012, 8.196, 9.428], [2.925, 0.201, 9.33], [8.635, 5.38, 7.786], [1.447, 2.0, 5.917], [7.371, 10.39, 10.794], [8.724, 4.758, 16.387], [5.97, 6.667, 16.08], [9.275, 4.565, 11.729], [1.344, 2.971, 10.8], [1.71, 0.561, 5.196], [4.278, 3.136, 9.491], [9.909, 6.137, 14.48], [3.375, 7.465, 6.154], [9.518, 6.581, 5.576], [8.689, 6.131, 15.57], [7.717, 8.217, 6.25], [4.333, 5.749, 9.494], [3.365, 7.484, 7.78], [2.111, 4.739, 6.3], [1.75, 7.655, 11.539], [8.258, 4.146, 8.761], [6.875, 0.624, 7.311], [3.033, 4.495, 7.595], [9.944, 7.774, 7.864], [4.847, 5.504, 16.229], [0.123, 3.637, 11.702], [5.924, 9.937, 6.763], [8.842, 2.826, 8.009], [9.992, 9.843, 9.789], [4.935, 7.755, 5.699], [0.576, 4.932, 6.798], [10.242, 9.147, 5.67], [0.733, 7.516, 10.22], [8.334, 9.82, 9.664], [5.807, 2.658, 9.45], [5.98, 1.523, 8.303], [8.377, 8.156, 9.811], [6.184, 0.643, 11.647], [8.871, 4.507, 10.167], [2.8, 6.52, 11.764], [1.67, 0.915, 8.527], [10.326, 1.927, 6.04], [8.086, 10.448, 8.156], [2.066, 4.25, 10.046], [0.815, 7.829, 12.886], [6.742, 1.416, 18.193], [1.512, 3.668, 20.097], [1.423, 4.698, 23.799], [1.244, 10.46, 18.168], [8.428, 6.142, 22.269], [5.501, 8.081, 15.466], [10.156, 1.214, 18.113], [10.109, 7.825, 19.6], [6.697, 4.24, 18.283], [3.121, 0.974, 18.15], [6.671, 2.307, 21.793], [10.232, 2.486, 19.708], [1.416, 2.254, 23.736], [3.094, 3.875, 18.052], [3.172, 3.55, 23.376], [4.67, 8.952, 19.379], [6.673, 3.557, 23.38], [1.401, 1.131, 20.1], [4.926, 9.948, 23.796], [3.169, 2.46, 19.665], [10.17, 7.55, 21.778], [3.168, 7.694, 19.731], [8.46, 1.166, 20.123], [1.56, 8.878, 19.434], [8.381, 10.495, 18.379], [5.115, 0.157, 18.236], [6.676, 10.277, 21.982], [8.429, 9.954, 23.794], [6.682, 2.718, 19.715], [3.176, 5.021, 21.984], [3.059, 6.463, 18.162], [6.639, 7.854, 19.494], [10.172, 10.276, 21.972], [6.352, 6.745, 17.734], [3.171, 2.3, 21.788], [8.305, 10.432, 16.18], [4.926, 0.891, 22.274], [10.176, 8.803, 23.362], [1.424, 0.888, 22.261], [10.164, 2.304, 21.782], [5.006, 0.359, 16.236], [1.446, 6.414, 20.218], [8.305, 6.459, 19.915], [8.424, 2.262, 23.745], [4.926, 6.139, 22.272], [8.52, 3.674, 19.918], [3.177, 8.802, 23.366], [6.686, 7.555, 21.787], [3.179, 7.548, 21.783], [3.178, 10.273, 21.975], [4.92, 4.7, 23.804], [8.361, 8.957, 19.857], [6.692, 9.348, 18.062], [1.425, 7.506, 23.731], [4.84, 3.677, 19.852], [1.47, 5.071, 18.66], [8.653, 5.021, 18.387], [8.435, 7.511, 23.744], [6.675, 5.027, 21.99], [4.933, 1.178, 20.092], [8.424, 0.895, 22.267], [1.425, 6.134, 22.265], [4.823, 5.124, 18.315], [4.919, 2.257, 23.749], [10.015, 9.201, 18.039], [4.931, 7.507, 23.742], [8.425, 4.705, 23.8], [10.174, 5.021, 21.98], [4.983, 6.422, 20.041], [6.681, 8.804, 23.372], [10.171, 3.551, 23.372], [1.427, 9.948, 23.786], [7.237, 3.137, 14.742], [10.378, 3.878, 18.21], [3.497, 4.496, 12.754], [8.761, 7.455, 16.455], [9.831, 9.109, 15.759], [6.427, 0.499, 13.22], [2.883, 7.628, 15.465], [7.121, 6.123, 14.995], [10.351, 6.364, 18.272], [3.162, 1.766, 15.634], [1.367, 9.912, 16.265], [6.645, 6.264, 12.232], [1.031, 0.513, 12.891], [6.508, 9.967, 15.11]]}, "structure_after_r2SCAN": {"cell_angstrom": [10.5, 10.5, 29.0], "elements": "Si O Si O O O O O O Si O O O O Si Si O Si O Si O O O O Si O Si Si O O Si O O Si Si Si O O O Si O Si O O O Si Si Si Si O O O O O O O O O O O Si Si O O Si O O Si O O O O O O O Hf Hf O O Hf O O O Hf O O Hf O Hf O O Hf O Hf O O Hf Hf O O Hf O O Hf O O O O Hf Hf Hf O O O O O Hf O Hf O O O O O O O O Hf Hf O O O Hf Hf Hf O O O O O O Hf Hf O Tl O Tl O Lu O Tl O O Tl O Tl Tl Lu", "tags": "00010100001101010001111001111001111101100101001000011001000111011110001111212111112121212121211111221211212122221112212222211211122122121222122211111111111111", "positions_angstrom": [[9.522, 5.212, 6.418], [1.116, 10.161, 7.629], [8.882, 2.516, 6.412], [2.402, 9.26, 11.448], [2.77, 6.05, 5.586], [8.246, 3.975, 12.745], [8.828, 3.955, 5.635], [6.67, 3.954, 8.984], [2.35, 8.626, 5.704], [1.227, 9.735, 6.039], [9.376, 6.155, 11.851], [8.535, 8.312, 13.572], [7.623, 1.512, 6.145], [4.363, 8.416, 9.939], [9.323, 7.994, 6.358], [3.407, 4.449, 9.144], [2.025, 3.406, 5.324], [4.542, 7.228, 8.869], [2.175, 1.933, 7.374], [3.601, 9.765, 10.453], [6.199, 2.162, 10.933], [0.891, 1.873, 9.617], [2.335, 2.236, 11.836], [5.944, 7.46, 8.05], [6.15, 8.318, 6.67], [4.742, 0.043, 11.273], [9.61, 7.283, 12.982], [10.038, 8.225, 9.408], [2.931, 0.21, 9.324], [8.635, 5.38, 7.786], [1.447, 2.0, 5.917], [7.398, 10.427, 10.748], [9.117, 4.522, 15.99], [6.109, 6.367, 15.73], [9.328, 4.483, 11.711], [1.395, 2.96, 10.77], [1.71, 0.561, 5.196], [4.277, 3.137, 9.465], [10.071, 6.398, 14.306], [3.375, 7.465, 6.154], [9.518, 6.581, 5.576], [8.869, 5.961, 15.356], [7.717, 8.217, 6.25], [4.312, 5.765, 9.52], [3.365, 7.484, 7.78], [2.111, 4.739, 6.3], [1.622, 7.804, 11.571], [8.258, 4.146, 8.761], [6.875, 0.624, 7.311], [3.033, 4.495, 7.595], [9.944, 7.774, 7.864], [5.089, 5.113, 15.829], [0.223, 3.643, 11.717], [5.924, 9.937, 6.763], [8.842, 2.826, 8.009], [10.019, 9.871, 9.764], [4.935, 7.755, 5.699], [0.576, 4.932, 6.798], [10.242, 9.147, 5.67], [0.786, 7.543, 10.156], [8.362, 9.829, 9.649], [5.802, 2.661, 9.437], [5.98, 1.523, 8.303], [8.416, 8.173, 9.823], [6.212, 0.655, 11.604], [8.913, 4.366, 10.165], [2.524, 6.642, 12.105], [1.67, 0.915, 8.527], [10.326, 1.927, 6.04], [8.086, 10.448, 8.156], [2.085, 4.27, 10.054], [0.423, 8.187, 12.654], [7.068, 1.129, 17.8], [1.836, 3.372, 19.721], [1.75, 4.415, 23.41], [1.587, 10.183, 17.802], [8.755, 5.86, 21.88], [5.622, 7.737, 15.048], [10.487, 0.918, 17.742], [10.449, 7.525, 19.219], [7.045, 3.974, 17.883], [3.451, 0.661, 17.758], [6.998, 2.025, 21.404], [10.559, 2.198, 19.322], [1.743, 1.972, 23.347], [3.41, 3.553, 17.682], [3.498, 3.268, 22.986], [4.996, 8.659, 19.016], [7.0, 3.274, 22.99], [1.73, 0.836, 19.709], [5.253, 9.666, 23.406], [3.5, 2.155, 19.271], [10.497, 7.267, 21.389], [3.5, 7.392, 19.348], [8.778, 0.889, 19.741], [1.903, 8.586, 19.04], [8.703, 10.2, 18.015], [5.447, -0.155, 17.857], [7.003, 9.994, 21.593], [8.756, 9.672, 23.404], [7.015, 2.432, 19.324], [3.503, 4.738, 21.594], [3.389, 6.15, 17.794], [6.95, 7.563, 19.117], [10.499, 9.994, 21.583], [6.446, 6.492, 17.365], [3.498, 2.017, 21.398], [8.675, 10.109, 15.854], [5.253, 0.609, 21.884], [10.503, 8.521, 22.972], [1.75, 0.606, 21.872], [10.492, 2.021, 21.392], [5.345, -0.078, 15.877], [1.771, 6.122, 19.832], [8.634, 6.167, 19.518], [8.751, 1.979, 23.356], [5.253, 5.857, 21.883], [8.854, 3.393, 19.542], [3.504, 8.52, 22.976], [7.013, 7.273, 21.398], [3.506, 7.266, 21.394], [3.505, 9.99, 21.586], [5.247, 4.418, 23.414], [8.701, 8.658, 19.482], [7.022, 9.051, 17.711], [1.752, 7.224, 23.342], [5.175, 3.384, 19.462], [1.807, 4.764, 18.283], [9.006, 4.739, 18.027], [8.762, 7.229, 23.355], [7.002, 4.745, 21.601], [5.265, 0.898, 19.707], [8.751, 0.613, 21.878], [1.752, 5.852, 21.876], [5.12, 4.814, 17.946], [5.246, 1.975, 23.36], [10.366, 8.908, 17.677], [5.258, 7.225, 23.353], [8.752, 4.423, 23.411], [10.502, 4.739, 21.59], [5.296, 6.124, 19.685], [7.008, 8.522, 22.982], [10.498, 3.269, 22.982], [1.754, 9.666, 23.397], [7.43, 2.818, 14.868], [10.704, 3.583, 17.825], [3.137, 4.444, 13.002], [8.856, 7.176, 16.391], [10.158, 8.699, 15.529], [6.526, 0.478, 13.152], [3.093, 7.418, 14.962], [7.349, 5.867, 14.74], [10.712, 6.08, 17.879], [3.535, 1.124, 15.076], [1.658, 9.636, 15.874], [6.457, 5.616, 12.233], [0.817, 0.697, 12.906], [6.926, 9.523, 14.708]]}, "run_times": ["melt and quench of 2 cells with the learned potential PET-MAD, 64 runs (158 atoms): 1,978 to 5,809 s each on 4 vCPUs (AMD EPYC, Intel Xeon).", "r²SCAN relaxation, 126 runs (158 atoms): 113 to 1,008 s each on 16 vCPUs (AMD EPYC, Intel Xeon).", "HSE06 single point, 3 runs (158 atoms): 393 to 486 s each on 16 vCPUs (AMD EPYC)."]}